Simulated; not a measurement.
{"formula": "NH4VBP2O8(OH)", "space_group": "P2_1/c", "property": "band gap", "method": {"name": "HSE06, without phonons or spin–orbit coupling", "program": "dft", "known_error": "In our tests on seven magnetic oxides of Ti or V, HSE06's gap was 0.9 to 2.2 eV wider than the measured one."}, "notes": ["Excitations within a partly filled d shell can absorb light far below this gap.", "Coordinates of k are in the reciprocal axes of the conventional cell.", "The remaining notes are on the crystal's structure and ground state.", "r²SCAN+U can choose the wrong magnetic order, or give one to a crystal that really has none."], "caution": "The crystal's structure or ground state is in some doubt; see the notes after the results.", "structure": {"cell": {"a": 9.457, "b": 8.256, "c": 9.772, "beta": 103.71}, "sites": [["N", "4e", 0.1704, 0.0929, 0.0665], ["H", "4e", 0.1024, 0.1858, 0.0232], ["H", "4e", 0.1361, 0.0459, 0.1516], ["H", "4e", 0.1699, 0.0038, -0.0073], ["H", "4e", 0.2733, 0.1363, 0.1049], ["H", "4e", 0.3922, 0.09, 0.4999], ["V", "4e", 0.2126, 0.6527, 0.9333], ["B", "4e", 0.3317, 0.065, 0.6902], ["P", "4e", 0.0768, 0.5614, 0.2043], ["P", "4e", 0.4219, 0.7446, 0.7204], ["O", "4e", 0.0735, 0.5114, 0.8039], ["O", "4e", 0.084, 0.6672, 0.0786], ["O", "4e", 0.1164, 0.6515, 0.3462], ["O", "4e", 0.1865, 0.0833, 0.7155], ["O", "4e", 0.3113, 0.05, 0.5345], ["O", "4e", 0.3475, 0.6297, 0.801], ["O", "4e", 0.3706, 0.7263, 0.5614], ["O", "4e", 0.4081, 0.5758, 0.2639], ["O", "4e", 0.4098, 0.2146, 0.7369]], "relaxed_in": "r²SCAN+U (U = 1 eV on V)", "starting_structure": "a measured one from the Crystallography Open Database"}, "values": {"band_gap_eV": 3.43, "gap_type": "direct", "valence_top_at": "zone-boundary point k = (0.5, 0, −0.5)", "conduction_bottom_at": "zone-boundary point k = (0.5, 0, −0.5)", "least_direct_gap_eV": 3.43, "sizes_of_the_largest_moments_within_atomic_spheres_μB": {"V": 1.54}}, "ground_state": {"method": "r²SCAN+U", "program": "dft", "energy_above_hull_meV_per_atom": 0, "band_gap_eV": 1.75, "magnetic_order": "antiferromagnetic", "kind_of_order_is_decided_in_this_method": false}, "notes_on_the_results": {"notes": ["The valence bands are as high at the zone-boundary point k = (0.5, 0.5, −0.5), to within 0.01 eV.", "The conduction bands are as low at the zone-boundary point k = (0.5, 0, 0), to within 0.01 eV.", "The remaining notes are on the crystal's structure and ground state.", "The magnetic order is undecided, since the lowest states are too close to rank with confidence.", "The gap depends on the order: in r²SCAN+U and on the same k-points, another state, with a net moment of 1.0 μB per formula unit, has a gap that is 0.10 eV narrower."]}, "run_times": {"this_property": ["HSE06 single point with band energies (76 atoms, 12 k-points, bands at 6 k-points, spin-polarised): 2.2 min on 32 vCPUs (AMD EPYC)."]}}